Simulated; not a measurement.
{"fragment": "HCl", "formula": "HCl", "face": "Cu(111)", "about": "Part of a network of reactions for the thermal atomic layer deposition of Cu on itself. The slab was cut from the crystal at rev-vdW-DF2's lattice (a = 3.608 Å), and is 6.2 Å thick, with its lowest 50% of atoms held. In rev-vdW-DF2's tests of this slab with Cl, CO and an adatom, a finer k-mesh than the energies' moved an energy of adsorption by up to 0.02 eV (1.4%), a wider cell (where the site was the same) by 0.03 eV (2.2%), and more held layers by 0.04 eV (3.0%), where the percentages are of those energies' mean size.", "method": "Plane-wave PAW DFT. rev-vdW-DF2 made the structures and vibrations, from starts that learned potentials proposed, and r²SCAN+rVV10, optB88-vdW and RPBE are single points on those structures. optB88-vdW is close kin to rev-vdW-DF2, so their agreement shows little, and RPBE has no dispersion, so it binds large fragments too weakly. A star marks what is adsorbed. Each fragment is alone in its cell on a clean face, where a film that grows is crowded and rough. Energies are electronic, with no zero-point energy unless they say so. The slab is Cu64, with its lowest 32 atoms held, in a cell of 0.90 nm² by 22.5 Å, with a dipole correction. Its k-mesh is 2×2 shifted for structures and 4×4 shifted for energies, which are extrapolated from a Gaussian smearing of 0.2 eV. Each energy had a search for lower electronic states. rev-vdW-DF2's also tested for a magnet, and the other methods have spin only where it found one. Free molecules and solids were relaxed in rev-vdW-DF2 too, in cells and meshes of their own, and each method has one cutoff for them and the slab. Atoms count as bonded within 1.22 times the sum of their covalent radii plus 0.1 Å, and hollows of different stacking aren't told apart. Wavenumbers are with the slab held still, so by the reduced mass the stretch of a bond to one of its atoms is too low, by up to about half where that atom is much the lighter.", "search": "The learned potential PET-MAD relaxed 32 starts, which were made by docking it at random sites. It then tried 16 changes to the lowest. Another learned potential relaxed 48 more starts. DFT relaxed 5 of the proposed structures.", "known_errors": ["Against 9 binding energies of H, O and small molecules on Ru, Rh and Ir, derived from measurements, the mean absolute error was 0.33 eV (29% of the mean size) in rev-vdW-DF2, 0.49 (43%) in r²SCAN+rVV10, 0.33 (29%) in optB88-vdW and 0.29 (25%) in RPBE. In rev-vdW-DF2, all of them were too strong. RPBE's error is mostly that of NH₃ and two alkanes, which it binds too weakly or not at all. In rev-vdW-DF2, 7 differences between them of over 0.2 eV (0.61 on average) were 25% off, and 100% had the right sign. So rev-vdW-DF2 missed our pass mark (0.2 eV and 25%, with differences under 50% off and 85% right in sign). Trends between faces are barely tested. No measured case had a halogen, a precursor or a large ligand, or was on Mo or a compound.", "A random 75 early fragments were searched again, about three times as hard and from another seed. In rev-vdW-DF2 that found a state over 0.1 eV lower (3% of a mean formation energy) in 6 of them, by at most 0.8 eV. The larger ones among them had had about 50 to 65 starts on PET-MAD, where later ones have 112."], "first_starts_that_became_something_else_on_PET-MAD": {"Cl* + H*": 10}, "adsorption_energy_eV": {"reaction": "HCl(g) → HCl*", "rev-vdW-DF2": -0.19, "r²SCAN+rVV10": -0.25, "optB88-vdW": -0.22, "RPBE": 0.05, "range": "0.30 eV, 169% of their mean size (0.06 eV without RPBE)", "signs": "differ, but only by RPBE's"}, "desorption": {"about": "Whole, by detailed balance with an ideal gas, assuming that every collision sticks with no barrier, on 15 sites a nm². It may react sooner. The adsorbate's atoms vibrate harmonically on a rigid slab, with imaginary modes and those under 50 cm⁻¹ raised to that, which understates the entropy of what is loosely bound.", "°C": [200, 300, 400], "rev-vdW-DF2_zero_point_change_on_adsorbing_eV": 0.0, "free_energy_of_adsorption_at_10_Pa_eV": {"rev-vdW-DF2": [0.71, 0.89, 1.07], "r²SCAN+rVV10": [0.65, 0.83, 1.01], "optB88-vdW": [0.68, 0.86, 1.03]}, "log10_rate_constant_per_s": {"rev-vdW-DF2": [11.7, 11.9, 12.0], "r²SCAN+rVV10": [11.0, 11.4, 11.6], "optB88-vdW": [11.3, 11.6, 11.8], "range": [0.7, 0.5, 0.4]}, "unbound_at_this_structure_or_too_weakly_bound_for_a_rate_in": ["RPBE"]}, "in_rev-vdW-DF2": {"bonded": "no bond to the slab", "bonds_to_the_slab_Å": "none, and the nearest contact is 2.54 Å", "own_bonds_Å": {"Cl1–H2": 1.32}, "bader_charge_e": -0.08, "bader_charges_e": {"Cl1": -0.32, "H2": 0.23}, "work_function_eV": {"clean": 5.02, "with_it": 5.44}, "largest_move_of_a_slab_atom_Å": 0.01, "wavenumbers_cm-1": "11 12 56 137 146 2438", "structure_Å": "Cl1 0.00 0.00 3.40; H2 0.01 -0.04 2.08"}, "run_times": ["a search for a fragment's poses with the learned potential PET-MAD (66 atoms): 85 s on 16 vCPUs (AMD EPYC).", "relaxations with a learned potential, and not DFT (66 atoms): 5 s on one shared H100.", "rev-vdW-DF2 relaxation of a slab, 6 runs (64 to 66 atoms): 33 to 441 s each on 16 vCPUs (AMD EPYC, Intel Xeon).", "rev-vdW-DF2 single point on a slab, with a search for lower electronic states, 3 runs (64 to 66 atoms): 61 to 339 s each on 16 vCPUs (AMD EPYC, Intel Xeon).", "r²SCAN+rVV10 single point on a slab, with a search for lower electronic states, 2 runs (64 to 66 atoms): 156 to 200 s each on 16 vCPUs (AMD EPYC).", "optB88-vdW single point on a slab, with a search for lower electronic states, 2 runs (64 to 66 atoms): 51 to 75 s each on 16 vCPUs (AMD EPYC, Intel Xeon).", "RPBE single point on a slab, with a search for lower electronic states, 2 runs (64 to 66 atoms): 42 to 76 s each on 16 vCPUs (AMD EPYC, Intel Xeon).", "rev-vdW-DF2 force constants of an adsorbate by finite differences in the DFT code (66 atoms): 294 s on 16 vCPUs (Intel Xeon)."]}